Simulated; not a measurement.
{"formula": "C12H10Cl2N2Zn", "space_group": "P-1", "property": "electric field gradients and quadrupole couplings", "method": {"name": "r²SCAN+rVV10", "program": "dft", "known_error": "In our tests on 74 crystals, 83 quadrupole couplings of various elements lay typically 10% from the measured ones, and within 25% four times in five, though small ones can be far off."}, "notes": ["The gradients are for atoms at rest. Vzz is the tensor's principal value of largest size. A coupling is the size of eQVzz/h, for the isotope's tabulated quadrupole moment Q (Stone, IAEA, INDC(NDS)-0833, 2021). A site's number counts its element's sites in the structure's order.", "Our tests had no ²H, and no ¹⁴N in a molecule. Where water or a CH₃, NH₃ or NH₄ group turns, a measured coupling is an average, and can be far smaller.", "The remaining notes are on the crystal's structure and ground state.", "The gap in r²SCAN+rVV10 is typically 20 to 30% too narrow, by our tests."], "caution": "Some of these results are doubtful; see the notes after them.", "structure": {"cell": {"a": 4.937, "b": 8.301, "c": 14.552, "alpha": 77.52, "beta": 93.57, "gamma": 92.7}, "sites": [["N", "2i", 0.1847, 0.3165, 0.3292], ["N", "2i", 0.1882, 0.6608, 0.1584], ["H", "2i", -0.1184, 0.2173, 0.7369], ["H", "2i", 0.1355, 0.4633, 0.424], ["H", "2i", 0.1119, 0.2792, 0.0588], ["H", "2i", 0.1344, 0.0484, 0.6756], ["H", "2i", 0.2166, 0.1518, 0.2432], ["H", "2i", 0.2423, 0.5578, 0.0442], ["H", "2i", 0.2232, 0.7151, 0.4915], ["H", "2i", 0.2386, 0.0428, 0.8298], ["H", "2i", 0.467, 0.1182, 0.5664], ["H", "2i", 0.4741, 0.096, 0.0783], ["Zn", "2i", 0.422, 0.4944, 0.2498], ["C", "2i", -0.067, 0.6503, 0.5965], ["C", "2i", -0.0596, 0.2261, 0.8087], ["C", "2i", 0.0686, 0.2618, 0.9876], ["C", "2i", 0.0806, 0.9347, 0.6528], ["C", "2i", 0.1135, 0.1746, 0.3027], ["C", "2i", 0.1279, 0.6463, 0.0694], ["C", "2i", 0.1316, 0.7521, 0.5492], ["C", "2i", 0.1386, 0.1294, 0.8612], ["C", "2i", 0.213, 0.1488, 0.9528], ["C", "2i", 0.2144, 0.8977, 0.5782], ["C", "2i", 0.4277, 0.0106, 0.5358], ["C", "2i", 0.4286, 0.059, 0.0117], ["Cl", "2i", 0.3662, 0.635, 0.8425], ["Cl", "2i", 0.5973, 0.6394, 0.3541]], "relaxed_in": "r²SCAN+rVV10", "starting_structure": "a measured one from the Crystallography Open Database"}, "values": {"sites": {"N1": {"Vzz_1e21_V_per_m2": -5.74, "asymmetry": 0.03, "isotope": "14N", "quadrupole_coupling_size_MHz": 2.84, "highest_NQR_line_MHz": 2.15}, "N2": {"Vzz_1e21_V_per_m2": -5.86, "asymmetry": 0.05, "isotope": "14N", "quadrupole_coupling_size_MHz": 2.9, "highest_NQR_line_MHz": 2.21}, "H1": {"Vzz_1e21_V_per_m2": 2.78, "asymmetry": 0.09, "isotope": "2H", "quadrupole_coupling_size_MHz": 0.192, "highest_NQR_line_MHz": 0.149}, "H2": {"Vzz_1e21_V_per_m2": 2.81, "asymmetry": 0.08, "isotope": "2H", "quadrupole_coupling_size_MHz": 0.194, "highest_NQR_line_MHz": 0.15}, "H3": {"Vzz_1e21_V_per_m2": 2.83, "asymmetry": 0.07, "isotope": "2H", "quadrupole_coupling_size_MHz": 0.196, "highest_NQR_line_MHz": 0.15}, "H4": {"Vzz_1e21_V_per_m2": 2.82, "asymmetry": 0.07, "isotope": "2H", "quadrupole_coupling_size_MHz": 0.195, "highest_NQR_line_MHz": 0.15}, "H5": {"Vzz_1e21_V_per_m2": 2.79, "asymmetry": 0.07, "isotope": "2H", "quadrupole_coupling_size_MHz": 0.192, "highest_NQR_line_MHz": 0.148}, "H6": {"Vzz_1e21_V_per_m2": 2.75, "asymmetry": 0.06, "isotope": "2H", "quadrupole_coupling_size_MHz": 0.19, "highest_NQR_line_MHz": 0.145}, "H7": {"Vzz_1e21_V_per_m2": 2.82, "asymmetry": 0.08, "isotope": "2H", "quadrupole_coupling_size_MHz": 0.195, "highest_NQR_line_MHz": 0.15}, "H8": {"Vzz_1e21_V_per_m2": 2.87, "asymmetry": 0.08, "isotope": "2H", "quadrupole_coupling_size_MHz": 0.198, "highest_NQR_line_MHz": 0.153}, "H9": {"Vzz_1e21_V_per_m2": 2.72, "asymmetry": 0.08, "isotope": "2H", "quadrupole_coupling_size_MHz": 0.188, "highest_NQR_line_MHz": 0.145}, "H10": {"Vzz_1e21_V_per_m2": 2.77, "asymmetry": 0.08, "isotope": "2H", "quadrupole_coupling_size_MHz": 0.191, "highest_NQR_line_MHz": 0.147}, "Zn": {"Vzz_1e21_V_per_m2": 3.65, "asymmetry": 0.04, "isotope": "67Zn", "quadrupole_coupling_size_MHz": 10.8, "highest_NQR_line_MHz": 3.23}, "C1": {"Vzz_1e21_V_per_m2": 3.24, "asymmetry": 0.85}, "C2": {"Vzz_1e21_V_per_m2": 3.1, "asymmetry": 0.83}, "C3": {"Vzz_1e21_V_per_m2": 2.9, "asymmetry": 0.09}, "C4": {"Vzz_1e21_V_per_m2": 2.74, "asymmetry": 0.11}, "C5": {"Vzz_1e21_V_per_m2": 3.02, "asymmetry": 0.84}, "C6": {"Vzz_1e21_V_per_m2": 3.29, "asymmetry": 0.85}, "C7": {"Vzz_1e21_V_per_m2": 2.86, "asymmetry": 0.05}, "C8": {"Vzz_1e21_V_per_m2": 2.72, "asymmetry": 0.07}, "C9": {"Vzz_1e21_V_per_m2": 3.63, "asymmetry": 0.2}, "C10": {"Vzz_1e21_V_per_m2": 3.67, "asymmetry": 0.18}, "C11": {"Vzz_1e21_V_per_m2": 3.12, "asymmetry": 0.47}, "C12": {"Vzz_1e21_V_per_m2": 3.01, "asymmetry": 0.46}, "Cl1": {"Vzz_1e21_V_per_m2": 11.3, "asymmetry": 0.12, "Vzz_axis": "towards a neighbouring Zn", "isotope": "35Cl", "quadrupole_coupling_size_MHz": 22.4, "highest_NQR_line_MHz": 11.2}, "Cl2": {"Vzz_1e21_V_per_m2": 11.0, "asymmetry": 0.15, "Vzz_axis": "towards a neighbouring Zn", "isotope": "35Cl", "quadrupole_coupling_size_MHz": 21.7, "highest_NQR_line_MHz": 10.9}}}, "ground_state": {"method": "r²SCAN+rVV10", "program": "dft", "energy_above_hull_meV_per_atom": 200, "magnetic_order": "none"}, "notes_on_the_results": {"notes": ["By Löwdin's projections, Cl1's p orbital along the axis of Vzz holds 1.81 electrons, and the two across it 1.96 each on average; Cl2's p orbital along the axis of Vzz holds 1.81 electrons, and the two across it 1.95 each on average. These counts move charge from anions to cations, so they compare only between sites with like neighbours, and to about 0.03 electron. In our tests an imbalance of under 0.2 electron followed the gradient poorly.", "Where the asymmetry is near 1, Vzz's sign and axis say little.", "The remaining notes are on the crystal's structure and ground state.", "The crystal's relaxation moved far from the starting structure.", "Its volume ends 8% smaller and its cell's a ends 7% shorter than in the measured structure from which it began. The calculation leaves out thermal and zero-point expansion."]}, "run_times": {"this_property": ["r²SCAN+rVV10 single point with electric field gradients (54 atoms, 80 k-points): 23 s on 16 vCPUs (AMD EPYC).", "r²SCAN+rVV10 single point (54 atoms, 80 k-points): 53 s on 16 vCPUs (Intel Xeon).", "Together these used 20 vCPU-minutes."]}}